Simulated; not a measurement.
{"formula": "C4H5N3O2", "space_group": "P2_1/c", "property": "electric field gradients and quadrupole couplings", "method": {"name": "r²SCAN+rVV10", "program": "dft", "known_error": "In our tests on 74 crystals, 83 quadrupole couplings of various elements lay typically 10% from the measured ones, and within 25% four times in five, though small ones can be far off."}, "notes": ["The gradients are for atoms at rest. Vzz is the tensor's principal value of largest size. A coupling is the size of eQVzz/h, for the isotope's tabulated quadrupole moment Q (Stone, IAEA, INDC(NDS)-0833, 2021). A site's number counts its element's sites in the structure's order.", "Our tests had no ²H, and no ¹⁴N in a molecule. Where water or a CH₃, NH₃ or NH₄ group turns, a measured coupling is an average, and can be far smaller.", "The remaining notes are on the crystal's structure and ground state.", "In a crystal of molecules, the gap in r²SCAN+rVV10 was typically 35 to 45% narrower than by G₀W₀ in our tests."], "caution": "Some of these results are doubtful; see the notes after them.", "structure": {"cell": {"a": 3.772, "b": 17.745, "c": 8.123, "beta": 102.48}, "sites": [["C", "4e", -0.0019, 0.0982, 0.2643], ["C", "4e", 0.031, 0.0336, 0.7411], ["C", "4e", 0.17, 0.3349, 0.8554], ["C", "4e", 0.2801, 0.2208, 0.9139], ["H", "4e", -0.0096, 0.036, 0.8701], ["H", "4e", 0.1119, 0.579, 0.8353], ["H", "4e", 0.3195, 0.035, 0.7415], ["H", "4e", 0.2927, 0.7513, 0.8703], ["H", "4e", 0.2854, 0.1601, 0.9182], ["O", "4e", 0.127, 0.0346, 0.3397], ["O", "4e", 0.2347, 0.6026, 0.3649], ["N", "4e", 0.0652, 0.2358, 0.3025], ["N", "4e", 0.4352, 0.1631, 0.4924], ["N", "4e", 0.4996, 0.7362, 0.9732]], "relaxed_in": "r²SCAN+rVV10", "starting_structure": "a measured one from the Crystallography Open Database"}, "values": {"sites": {"C1": {"Vzz_1e21_V_per_m2": 3.11, "asymmetry": 0.89}, "C2": {"Vzz_1e21_V_per_m2": 5.24, "asymmetry": 0.11}, "C3": {"Vzz_1e21_V_per_m2": -1.14, "asymmetry": 0.31}, "C4": {"Vzz_1e21_V_per_m2": -2.29, "asymmetry": 0.42}, "H1": {"Vzz_1e21_V_per_m2": 2.7, "asymmetry": 0.11, "isotope": "2H", "quadrupole_coupling_size_MHz": 0.186, "highest_NQR_line_MHz": 0.145}, "H2": {"Vzz_1e21_V_per_m2": 2.67, "asymmetry": 0.1, "isotope": "2H", "quadrupole_coupling_size_MHz": 0.185, "highest_NQR_line_MHz": 0.143}, "H3": {"Vzz_1e21_V_per_m2": 2.79, "asymmetry": 0.1, "isotope": "2H", "quadrupole_coupling_size_MHz": 0.193, "highest_NQR_line_MHz": 0.15}, "H4": {"Vzz_1e21_V_per_m2": 2.15, "asymmetry": 0.17, "isotope": "2H", "quadrupole_coupling_size_MHz": 0.148, "highest_NQR_line_MHz": 0.118}, "H5": {"Vzz_1e21_V_per_m2": 2.92, "asymmetry": 0.07, "isotope": "2H", "quadrupole_coupling_size_MHz": 0.202, "highest_NQR_line_MHz": 0.155}, "O1": {"Vzz_1e21_V_per_m2": 15.4, "asymmetry": 0.33, "isotope": "17O", "quadrupole_coupling_size_MHz": 9.55, "highest_NQR_line_MHz": 2.81}, "O2": {"Vzz_1e21_V_per_m2": -14.8, "asymmetry": 0.06, "isotope": "17O", "quadrupole_coupling_size_MHz": 9.14, "highest_NQR_line_MHz": 2.74}, "N1": {"Vzz_1e21_V_per_m2": -7.0, "asymmetry": 0.14, "Vzz_axis": "at 51° to its shortest bond (to C)", "isotope": "14N", "quadrupole_coupling_size_MHz": 3.46, "highest_NQR_line_MHz": 2.72}, "N2": {"Vzz_1e21_V_per_m2": -9.27, "asymmetry": 0.52, "Vzz_axis": "at 35° to its shortest bond (to C)", "isotope": "14N", "quadrupole_coupling_size_MHz": 4.58, "highest_NQR_line_MHz": 4.02}, "N3": {"Vzz_1e21_V_per_m2": 5.29, "asymmetry": 0.39, "Vzz_axis": "along b", "isotope": "14N", "quadrupole_coupling_size_MHz": 2.61, "highest_NQR_line_MHz": 2.21}}}, "ground_state": {"method": "r²SCAN+rVV10", "program": "dft", "energy_above_hull_meV_per_atom": 243, "magnetic_order": "none"}, "notes_on_the_results": {"notes": ["By Löwdin's projections, N1's p orbital along the axis of Vzz holds 1.54 electrons, and the two across it 1.19 each on average; N2's p orbital along the axis of Vzz holds 1.54 electrons, and the two across it 1.10 each on average; N3's p orbital along the axis of Vzz holds 1.07 electrons, and the two across it 1.38 each on average. These counts move charge from anions to cations, so they compare only between sites with like neighbours, and to about 0.03 electron. In our tests such counts followed large changes of a gradient, but not always those of about 10%.", "Where the asymmetry is near 1, Vzz's sign and axis say little.", "The remaining notes are on the crystal's structure and ground state.", "Its volume ends 8% smaller than in the measured structure from which it began. The calculation leaves out thermal and zero-point expansion.", "Another structure of this formula, a measured one (COD 2007009) in space group P2_1, made of separate C₄H₅O₂N₃ molecules whose atoms are bonded differently, lies 75 meV per atom below the crystal."]}, "run_times": {"this_property": ["r²SCAN+rVV10 single point with electric field gradients (56 atoms, 88 k-points): 18 s on 16 vCPUs (Intel Xeon).", "r²SCAN+rVV10 single point (56 atoms, 88 k-points): 26 s on 16 vCPUs (Intel Xeon).", "Together these used 12 vCPU-minutes."]}}